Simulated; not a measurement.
{"formula": "TlReCl4", "space_group": "P-1", "property": "magnetic ground state among collinear orders", "method": {"name": "r²SCAN+rVV10", "program": "dft", "known_error": "On insulators without a U in our tests, it told rightly whether a magnet has a net moment or is an antiferromagnet in 124 of 135, missed measured ordered moments by 0.4 μB on average, and gave an order to 9 of 22 that really have none. Its competing phases and elements may have used any of our builds. Put on one zero, their energies agreed within 0.13 meV per atom in nine of ten, but about one magnetic run in fifty ended in another state."}, "notes": ["The moments are spins alone, and a site's is that within a sphere whose radius is about 0.4 of its atom's shortest bond. That holds only a third to three quarters of a 4d or 5d ion's spin.", "A label such as Cl2 counts that element's sites, in the structure's order.", "The values with spin–orbit coupling rest on a further run, with no atom moved and the spins started along c. All the others leave it out.", "Without a U, the gap in r²SCAN+rVV10 of a compound with moments on an open d shell can be several times too narrow.", "The magnetic orders were compared without spin–orbit coupling, which is strong on Re, and can change which is lowest."], "caution": "Some of these results are doubtful; see the notes after them.", "structure": {"cell": {"a": 6.553, "b": 7.69, "c": 7.739, "alpha": 106.97, "beta": 102.13, "gamma": 112.76}, "sites": [["Tl", "2i", 0.1749, 0.3845, 0.0494], ["Re", "2i", 0.1944, 0.0652, 0.525], ["Cl", "2i", 0.2037, 1.0765, 0.2298], ["Cl", "2i", 0.2341, 0.7666, 0.4275], ["Cl", "2i", 0.3226, 0.4204, 0.6466], ["Cl", "2i", 0.3734, 0.1171, 0.8443]], "relaxed_in": "r²SCAN+rVV10", "starting_structure": "a calculated one from the Alexandria database"}, "values": {"magnetic_order": "antiferromagnetic", "kind_of_order_is_decided_in_this_method": true, "net_moment_μB_per_formula_unit": 0.0, "site_moments_μB": {"Re": [0.7, -0.7], "Cl2": [0.04, -0.04], "Cl3": [0.03, -0.03]}, "with_spin_orbit": {"sizes_of_spin_moments_μB": {"Re": 0.67}}, "without_it_on_the_same_k_points": {"sizes_of_spin_moments_μB": {"Re": 0.7}}, "list_of_orders": [{"order": "spins opposed in all of the Re–Re pairs at 2.26 Å, none at 4.53 Å, all at 6.50 Å and none at 7.29 Å", "energy_meV_per_magnetic_atom": -82}, {"order": "spins opposed in all of the Re–Re pairs at 2.26 Å, all at 4.53 Å, all at 6.50 Å and none at 7.29 Å", "energy_meV_per_magnetic_atom": -82}, {"order": "the ground state's order (spins opposed in all of the Re–Re pairs at 2.26 Å, all at 4.53 Å, all at 6.50 Å and all at 7.29 Å)", "energy_meV_per_magnetic_atom": -82}, {"order": "spins opposed in all of the Re–Re pairs at 2.26 Å, none at 4.53 Å, all at 6.50 Å and all at 7.29 Å", "energy_meV_per_magnetic_atom": -82}, {"order": "parallel spins (0.5 μB on Re)", "energy_meV_per_magnetic_atom": 0}]}, "ground_state": {"method": "r²SCAN+rVV10", "program": "dft", "energy_above_hull_meV_per_atom": 67}, "notes_on_the_results": {"notes": ["By their coarse meshes of k-points, the list's energies can be several meV off.", "The crystal's relaxation moved far from the starting structure.", "Spins are opposed in all of the Re–Re pairs at 2.24 Å. The spins form alternating (100) layers, 2.2 to 3.4 Å apart.", "This is the lowest state found from 23 collinear starts. The list's distances and energies, per Re, are from rougher runs with fewer k-points, on the structure relaxed from parallel spins. With the two compared states relaxed and with the full k-points, this state lies 85 meV per Re below parallel spins. The order that is lowest in the list has no final run to set against this one, so the pattern of the opposed spins is in doubt. The list leaves out further states, from −82 up."]}}